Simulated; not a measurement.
{"formula": "TlCeI4", "space_group": "C2/m", "property": "effective masses", "method": {"name": "r²SCAN+rVV10 without spin–orbit coupling or phonons, as the bare bands' conductivity masses, averaged over each edge's carriers at 300 K", "program": "The DFT code and BoltzTraP2 26.3.1"}, "notes": ["The layers lie in the bc plane.", "A carrier's mass is the harmonic mean over directions.", "The distance to the next band is the least at one k-point, among the states within 0.1 eV of the edge.", "A density-of-states mass is that of one band with both spins which would hold as many carriers.", "Spin–orbit coupling on its heavy atoms can change the masses markedly.", "The moments are held in their order, which a real crystal may have lost at 300 K. Another order, even of nearly the same energy, can halve or double a heavy mass.", "Values are capped at 50 mₑ. A heavier mass is only rough, and the interpolation's noise can make it far too light.", "Coordinates of k are in the reciprocal axes of the conventional cell.", "The remaining notes are on the crystal's structure and ground state.", "r²SCAN leaves the 4f electron of trivalent Ce at the Fermi level, which can make an insulator a metal. A partly filled 4f shell has several states in r²SCAN, and a calculation can end in one that is up to 0.1 eV per atom above the lowest.", "The ground state leaves out spin–orbit coupling, which may narrow its gap.", "r²SCAN+rVV10 can choose the wrong magnetic order, or give one to a crystal that really has none."], "caution": "Some of these results are doubtful; see the notes after them.", "values": {"electron_mass_mₑ": 23, "electron_masses_by_direction_mₑ": {"along b": 8.0, "at 21° from [10−1]": "over 50", "at 6° from [101]": "over 50"}, "electron_mass_within_layers_mₑ": 16, "electron_density_of_states_mass_mₑ": 17, "effective_density_of_conduction_states_at_300_K_per_cm3": 1.8e+21, "conduction_bottom_at": "zone-boundary point k = (0.5, 0.5, −0.5)", "distance_to_the_next_conduction_band_of_its_spin_eV": 0.01, "distance_to_the_conduction_bottom_of_the_other_spin_eV": 0.81, "hole_mass_mₑ": "over 50", "hole_masses_by_direction_mₑ": {"along b": "over 50", "at 2° from a": "over 50", "at 2° from the normal to the ab plane": "over 50"}, "hole_mass_within_layers_mₑ": "over 50", "hole_density_of_states_mass_mₑ": 20, "effective_density_of_valence_states_at_300_K_per_cm3": 2.3e+21, "valence_top_at": "zone-boundary point k = (0.5, 0.5, 0)", "distance_to_the_next_valence_band_of_its_spin_eV": 0.57, "distance_to_the_valence_top_of_the_other_spin_eV": 0.58}, "structure": {"cell": {"a": 13.969, "b": 4.651, "c": 8.594, "beta": 102.89}, "sites": [["Tl", "2a", 0, 0, 0], ["Ce", "2d", 0, 0.5, 0.5], ["I", "4i", 0.1285, 0, 0.3961], ["I", "4i", 0.366, 0, 0.161]], "relaxed_in": "r²SCAN+rVV10", "starting_structure": "a calculated one from the Alexandria database"}, "ground_state": {"method": "r²SCAN+rVV10", "program": "dft", "energy_above_hull_meV_per_atom": 69, "magnetic_order": "ferromagnetic", "kind_of_order_is_decided_in_this_method": false}, "notes_on_the_results": {"notes": ["Electrons, whose edge lies at the zone-boundary point k = (0.5, 0.5, −0.5): 7.98 mₑ along b, 290 at 21° from [10−1] and 440 at 6° from [101], with a harmonic mean of 22.9. Within the layers the mass runs from 7.98 mₑ along b to 310 along c, with a harmonic mean of 15.6, or 13.8 with the heavier counted as 50. Their density-of-states mass, that of one band with both spins which would hold as many carriers as all their valleys do, is 17.3 mₑ. At the edge's own wavevector, the next band of its spin lies 0.02 eV higher. Among the states within 0.1 eV of the edge, that vertical distance falls to about 0.01 eV. The other spin's edge lies about 0.81 eV higher.", "The valence band comes within 0.02 eV of its top at the zone-boundary point k = (0.5, 0.5, −0.5) too.", "Holes, whose edge lies at the zone-boundary point k = (0.5, 0.5, 0): 95 mₑ along b, 5800 at 2° from a and 18000 at 2° from the normal to the ab plane, with a harmonic mean of 280. Within the layers the mass runs from 95 mₑ along b to 16000 along c, with a harmonic mean of 190. Their band comes within 0.02 eV of that edge at the zone-boundary point k = (0.5, 0.5, −0.5), where the gap counts as direct. Their density-of-states mass, that of one band with both spins which would hold as many carriers as all their valleys do, is 20.3 mₑ. At the edge's own wavevector, the next band of its spin lies 0.89 eV lower. Among the states within 0.1 eV of the edge, that vertical distance falls to about 0.57 eV. The other spin's edge lies about 0.58 eV lower.", "HSE06 puts the conduction bottom at zone-boundary point k = (1, 0, 0), so the electrons' masses may differ from these.", "HSE06 puts the valence top at zone-boundary point k = (0, 0, 0.5), so the holes' masses may differ from these.", "The gap of these bands, 1.03 eV, is well under HSE06's, 2.63, so their edges may be other states than the real ones, or have other shapes.", "The conduction band may be cerium's 4f, which r²SCAN misplaces.", "The remaining notes are on the crystal's structure and ground state.", "The magnetic order is undecided, since the lowest states are too close to rank with confidence.", "The magnetic order is in doubt, since the runs that ranked the orders may have filled the orbitals differently.", "Beside the open 4f shell of trivalent Ce, the gap in r²SCAN+rVV10 usually opens at the 4f levels, and one of this size was typically a third of HSE06's in our tests."], "on_the_method": {"known_error": "We have no test on magnets or on bands as narrow as its electrons' and holes', whose masses depend strongly on the functional, and whose real carriers often hop as small polarons."}}, "run_times": {"this_property": ["r²SCAN+rVV10 single point with band energies, 7 runs (6 atoms, 162 k-points, spin-polarised): from 1.9 min (bands at 58 k-points) to 5.2 min (bands at 320 k-points) on 16 vCPUs (Intel Xeon), summing to 21 min.", "BoltzTraP2, band interpolation and Boltzmann transport (6 atoms, 4 bands, 256 irreducible k-points): 3 s on 4 vCPUs (Intel Xeon).", "Together these used 5.7 vCPU-hours."]}}